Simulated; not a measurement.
{"formula": "Na4HgI4", "space_group": "I4/m", "property": "electric field gradients and quadrupole couplings", "method": {"name": "r²SCAN+rVV10", "program": "dft", "known_error": "These runs use's own PAW data, which differ from the ground state's."}, "notes": ["The gradients are for atoms at rest. Vzz is the tensor's principal value of largest size. A coupling is the size of eQVzz/h, for the isotope's tabulated quadrupole moment Q (Stone, IAEA, INDC(NDS)-0833, 2021).", "Spin–orbit coupling is left out, which can move the gradients at and beside Hg and I. In our tests it moved some heavy elements' by next to nothing, and Bi's in Bi₂Se₃ by over half.", "We haven't compared a gradient at Hg with measurement, so the known error doesn't cover it.", "The remaining notes are on the crystal's structure and ground state.", "The gap in r²SCAN+rVV10 is typically 20 to 30% too narrow, by our tests.", "With spin–orbit coupling a gap in r²SCAN+rVV10 is usually too narrow, so it needn't be nearer the real one than the gap without."], "caution": "The crystal's structure or ground state is in some doubt; see the notes after the results.", "values": {"sites": {"Na": {"Vzz_1e21_V_per_m2": 0.52, "asymmetry": 0.15, "isotope": "23Na", "quadrupole_coupling_size_MHz": 1.3, "highest_NQR_line_MHz": 0.653}, "Hg": {"Vzz_1e21_V_per_m2": -3.92, "asymmetry": 0.0, "Vzz_axis": "along c", "isotope": "201Hg", "quadrupole_coupling_size_MHz": 36.7, "highest_NQR_line_MHz": 18.3}, "I": {"Vzz_1e21_V_per_m2": -2.61, "asymmetry": 0.12, "isotope": "127I", "quadrupole_coupling_size_MHz": 43.5, "highest_NQR_line_MHz": 13.0}}}, "structure": {"cell": {"a": 10.168, "c": 6.258}, "sites": [["Na", "8h", 0.1064, 0.3238, 0], ["Hg", "2a", 0, 0, 0], ["I", "8h", 0.198, 0.6137, 0]], "relaxed_in": "r²SCAN+rVV10", "starting_structure": "a calculated one from the Alexandria database"}, "ground_state": {"method": "r²SCAN+rVV10", "program": "dft", "energy_above_hull_meV_per_atom": 104, "magnetic_order": "none"}, "notes_on_the_results": {"notes": ["The remaining notes are on the crystal's structure and ground state.", "The crystal's relaxation moved far from the starting structure."]}, "run_times": {"this_property": ["r²SCAN+rVV10 single point with electric field gradients (9 atoms, 160 k-points): 20 s on 4 vCPUs (Intel Xeon)."]}}